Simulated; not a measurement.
{"formula": "Ca2Sn2As3", "space_group": "C2/m", "property": "electric field gradients and quadrupole couplings", "method": {"name": "r²SCAN+rVV10", "program": "dft", "known_error": "In our tests on 74 crystals, 83 quadrupole couplings of various elements lay typically 10% from the measured ones, and within 25% four times in five, though small ones can be far off."}, "notes": ["The gradients are for atoms at rest. Vzz is the tensor's principal value of largest size. A coupling is the size of eQVzz/h, for the isotope's tabulated quadrupole moment Q (Stone, IAEA, INDC(NDS)-0833, 2021). A site's number counts its element's sites in the structure's order.", "Spin–orbit coupling is left out, which can move the gradients at and beside Sn. In our tests it moved some heavy elements' by next to nothing, and Bi's in Bi₂Se₃ by over half."], "caution": "Some of these results are doubtful; see the notes after them.", "structure": {"cell": {"a": 14.919, "b": 4.116, "c": 6.564, "beta": 109.57}, "sites": [["Ca", "4i", 0.3498, 0, 0.8339], ["Sn", "4i", 0.0821, 0, 0.687], ["As", "2a", 0, 0, 0], ["As", "4i", 0.3097, 0, 0.3366]], "relaxed_in": "r²SCAN+rVV10", "starting_structure": "a calculated one from the Alexandria database"}, "values": {"sites": {"Ca": {"Vzz_1e21_V_per_m2": 2.31, "asymmetry": 0.03, "isotope": "43Ca", "quadrupole_coupling_size_MHz": 2.28, "highest_NQR_line_MHz": 0.489}, "Sn": {"Vzz_1e21_V_per_m2": -6.55, "asymmetry": 0.04}, "As1": {"Vzz_1e21_V_per_m2": 30.6, "asymmetry": 0.07, "Vzz_axis": "towards a neighbouring Sn", "isotope": "75As", "quadrupole_coupling_size_MHz": 230, "highest_NQR_line_MHz": 115}, "As2": {"Vzz_1e21_V_per_m2": -16.6, "asymmetry": 0.1, "Vzz_axis": "at 80° to its shortest bond (to Sn)", "isotope": "75As", "quadrupole_coupling_size_MHz": 125, "highest_NQR_line_MHz": 62.6}}}, "ground_state": {"method": "r²SCAN+rVV10", "program": "dft", "energy_above_hull_meV_per_atom": 87, "magnetic_order": "none"}, "notes_on_the_results": {"notes": ["By Löwdin's projections, As1's p orbital along the axis of Vzz holds 1.01 electrons, and the two across it 1.51 each on average; As2's p orbital along the axis of Vzz holds 1.53 electrons, and the two across it 1.19 each on average. These counts move charge from anions to cations, so they compare only between sites with like neighbours, and to about 0.03 electron. In our tests such counts followed large changes of a gradient, but not always those of about 10%.", "At Ca and Sn, a coarser mesh of k-points may change the gradient by up to a quarter, or by 0.04 × 10²¹ V/m² where it is small."]}, "run_times": {"this_property": ["r²SCAN+rVV10 single point with electric field gradients, 2 runs (7 atoms): 19 s (1,080 k-points) and 32 s (2,400 k-points) on 16 vCPUs (AMD EPYC).", "r²SCAN+rVV10 single point (7 atoms, 450 k-points): 14 s on 16 vCPUs (AMD EPYC).", "Together these used 17 vCPU-minutes."]}}